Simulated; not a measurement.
{"formula": "Ba2BiSb", "space_group": "Amm2", "property": "electric field gradients and quadrupole couplings", "method": {"name": "r²SCAN+rVV10", "program": "dft", "known_error": "In our tests on 74 crystals, 83 quadrupole couplings of various elements lay typically 10% from the measured ones, and within 25% four times in five, though small ones can be far off."}, "notes": ["The gradients are for atoms at rest. Vzz is the tensor's principal value of largest size. A coupling is the size of eQVzz/h, for the isotope's tabulated quadrupole moment Q (Stone, IAEA, INDC(NDS)-0833, 2021, and for Bi arXiv:2503.19488). A site's number counts its element's sites in the structure's order. The gradients are calculated with harder PAW data than usual, which can change the gradients at elements other than Bi by about a tenth.", "Spin–orbit coupling is left out, which can move the gradients at and beside Bi and Sb. In our tests it moved some heavy elements' by next to nothing, and Bi's in Bi₂Se₃ by over half."], "caution": "Some of these results are doubtful; see the notes after them.", "structure": {"cell": {"a": 7.31, "b": 4.83, "c": 18.382}, "sites": [["Ba", "2a", 0, 0, 0], ["Ba", "2a", 0, 0, 0.2465], ["Ba", "2b", 0.5, 0, 0.0443], ["Ba", "2b", 0.5, 0, 0.7908], ["Bi", "4c", 0.2884, 0, 0.4047], ["Sb", "4c", 0.199, 0, 0.6352]], "relaxed_in": "r²SCAN+rVV10", "starting_structure": "a calculated one from the Alexandria database"}, "values": {"sites": {"Ba1": {"Vzz_1e21_V_per_m2": 8.17, "asymmetry": 0.44, "isotope": "137Ba", "quadrupole_coupling_size_MHz": 46.6, "highest_NQR_line_MHz": 24.0}, "Ba2": {"Vzz_1e21_V_per_m2": 2.72, "asymmetry": 0.6, "isotope": "137Ba", "quadrupole_coupling_size_MHz": 15.5, "highest_NQR_line_MHz": 8.21}, "Ba3": {"Vzz_1e21_V_per_m2": 6.75, "asymmetry": 0.63, "isotope": "137Ba", "quadrupole_coupling_size_MHz": 38.5, "highest_NQR_line_MHz": 20.5}, "Ba4": {"Vzz_1e21_V_per_m2": 3.42, "asymmetry": 0.81, "isotope": "137Ba", "quadrupole_coupling_size_MHz": 19.5, "highest_NQR_line_MHz": 10.8}, "Bi": {"Vzz_1e21_V_per_m2": 101, "asymmetry": 0.0, "Vzz_axis": "along a (towards a neighbouring Bi)", "isotope": "209Bi", "quadrupole_coupling_size_MHz": 1030, "highest_NQR_line_MHz": 172}, "Sb": {"Vzz_1e21_V_per_m2": 47.1, "asymmetry": 0.02, "isotope": "121Sb", "quadrupole_coupling_size_MHz": 618, "highest_NQR_line_MHz": 185}}}, "ground_state": {"method": "r²SCAN+rVV10", "program": "dft", "energy_above_hull_meV_per_atom": 73, "magnetic_order": "none"}, "notes_on_the_results": {"notes": ["Among the atoms of Bi, Vzz lies along 2 different directions.", "By Löwdin's projections, Bi's p orbital along the axis of Vzz holds 0.92 electrons, and the two across it 1.37 each on average. These counts move charge from anions to cations, so they compare only between sites with like neighbours, and to about 0.03 electron. In our tests such counts followed large changes of a gradient, but not always those of about 10%.", "At Ba1, Ba2, Ba3, Ba4 and Sb, a coarser mesh of k-points may change the gradient by up to a quarter, or by 0.04 × 10²¹ V/m² where it is small.", "Where the asymmetry is near 1, Vzz's sign and axis say little.", "The remaining notes are on the crystal's structure and ground state.", "Spin–orbit coupling takes the ground state's density of states at the Fermi level from 0.25 to 0.31 per eV per atom."]}, "run_times": {"this_property": ["r²SCAN+rVV10 single point with electric field gradients, 2 runs (8 atoms, 800 eV cutoff): 98 s (756 k-points) and 2.3 min (1,296 k-points) on 16 vCPUs (AMD EPYC).", "r²SCAN+rVV10 single point (8 atoms, 320 k-points): 27 s on 16 vCPUs (AMD EPYC).", "Together these used 70 vCPU-minutes."]}}